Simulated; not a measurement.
{"formula": "La0.467Y0.533Ir3B2", "space_group": "P6/mmm", "property": "random alloy", "of": {"alloy": "La1-xYxIr3B2", "x": 0.533}, "method": {"name": "r²SCAN on a special quasirandom cell of 90 atoms, at 0 K and without the entropy of mixing", "program": "The DFT code, and icet 4.0 for the arrangement", "known_error": "We have no test on such alloys, and in our tests on eight alloys of two metals, the mixing energy missed the measured or fitted one by 17 meV per atom on average, and by 48 in Cu–Au."}, "notes": ["In our tests two codes' mixing energies differed by up to 1.3 meV per atom, which here would be 0.03 eV in the interaction parameter.", "Neither end member was found to have moments, and the cell was calculated without spin.", "The cell has only 15 shared sites, so it is a rough stand-in for a random alloy.", "The distances are means over each shared site's 20 nearest atoms."], "structure": {"cell": {"a": 5.497, "c": 3.122}, "sites": [[{"La": 0.467, "Y": 0.533}, "1a", 0, 0, 0], ["Ir", "3g", 0.5, 0, 0.5], ["B", "2c", "1/3", "2/3", 0]], "relaxed_in": "r²SCAN", "starting_structure": "one between the relaxed LaIr3B2 and YIr3B2, both begun in the structure of LaIr3B2, which is a measured one from the Crystallography Open Database"}, "values": {"mixing_energy_meV_per_atom": 5.1, "interaction_parameter_eV_per_shared_site": 0.123, "formation_energy_eV_per_atom": -0.728, "density_g_per_cm3": 14.44, "volume_Å3_per_atom": 13.62, "volume_above_vegards_law_percent": 0.1, "mean_nearest_neighbour_distances_Å": {"La–La": 3.1, "La–Y": 3.13, "La–Ir": 3.18, "La–B": 3.17, "Y–Y": 3.12, "Y–Ir": 3.15, "Y–B": 3.17}}, "ground_state": {"method": "r²SCAN", "program": "dft", "energy_above_hull_meV_per_atom": 36}, "notes_on_the_results": {"notes": ["Among measured and predicted phases the hull is of La2Ir9B6 (P6/mmm), Y3Ir8B6 (Fmmm), La2Ir5B4 (Fmmm) and Y2Ir5B2 (R-3m), and lies 31 meV per atom below the end members in this structure, from which the mixing energy is taken.", "The mixing energy takes the end members on the cell's own k-points, and would be 5.4 meV per atom with them on their usual meshes. In our tests on small cells of metals, the k-points left errors of up to 4 meV per atom in the mixing energy.", "The structure is the supercell's average, in LaIr3B2's symmetry, and the atoms lie up to 0.06 Å from its sites. A learned potential took the relaxation's first steps, and DFT finished it.", "The formation energy is relative to double hcp La, hcp Y (ferromagnetic in r²SCAN, unlike the real metal; the moments lower that metal by about 40 meV per Y atom), fcc Ir and α-rhombohedral B."]}, "run_times": {"this_property": ["r²SCAN single point, 5 runs (6 atoms): from 5 s (539 k-points, light settings) to 11 s (1,296 k-points) on 4 vCPUs (AMD EPYC), summing to 39 s.", "r²SCAN relaxation, 3 runs (6 atoms): from 8 s (1,296 k-points, 7 steps) to 10 s (588 k-points, spin-polarised, 8 steps) on 16 vCPUs (AMD EPYC), summing to 27 s.", "r²SCAN single point with band energies (6 atoms, 637 k-points, bands at 223 k-points): 12 s on 4 vCPUs (AMD EPYC).", "r²SCAN single point with density of states (6 atoms, 270 k-points, 2,160-point k-mesh for the density of states): 10 s on 4 vCPUs (AMD EPYC).", "r²SCAN+SOC single point with density of states (6 atoms, 270 k-points, 2,160-point k-mesh for the density of states): 8 s on 16 vCPUs (AMD EPYC).", "The learned potential PET-MAD, first guess at the structure, which DFT may not use (6 atoms): 10 s on 4 vCPUs (Intel Xeon).", "r²SCAN single point, 5 runs (6 atoms): from 6 s (539 k-points, light settings) to 11 s (1,296 k-points) on 4 vCPUs (AMD EPYC), summing to 41 s.", "r²SCAN single point, 3 runs: from 19 s (6 atoms, 1,440 k-points) to 5.7 min (90 atoms, 96 k-points) on 16 vCPUs (AMD EPYC), summing to 6.3 min.", "r²SCAN relaxation, 3 runs: from 13 s (6 atoms, 637 k-points, spin-polarised, 8 steps) to 6.2 min (90 atoms, 48 k-points, 5 steps) on 16 vCPUs (AMD EPYC), summing to 6.8 min.", "r²SCAN single point with band energies (6 atoms, 637 k-points, bands at 223 k-points): 9 s on 4 vCPUs (AMD EPYC).", "The learned potential PET-MAD, relaxations of the shaken end members, with the choice of their supercell (90 atoms): 31 s on 4 vCPUs (Intel Xeon).", "icet and the learned potential PET-MAD, search for a special quasirandom structure, and its relaxation to start DFT from (90 atoms): 38 s on 4 vCPUs (Intel Xeon).", "Together these used 3.9 vCPU-hours.", "Of these, the runs added for a random alloy's supercell (methods run: r²SCAN, a learned potential) used 3.8 vCPU-hours.", "A calculation may also rest on runs that weren't added for it.", "Its runs, timed or not, include those on its pure end members."]}}